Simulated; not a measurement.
{"formula": "Sr2ZnWO6", "space_group": "I4/m", "property": "relaxed structure and formation energy", "method": {"name": "r²SCAN", "program": "dft", "known_error": "On oxides and halides in our tests, it missed measured formation enthalpies by 0.07 eV per atom and volumes by 1% on average. Its competing phases and elements may have used any of our builds. Put on one zero, their energies agreed within 0.13 meV per atom in nine of ten, but about one magnetic run in fifty ended in another state."}, "notes": ["A learned potential took the relaxation's first steps, and DFT finished it. No distortion of lower symmetry was looked for, except any that an order of spins or orbitals brings, so the crystal may be unstable against one.", "The values with spin–orbit coupling rest on a further run, with no atom moved. All the others leave it out.", "The hull is built from a list of measured and predicted phases of these elements, in the same method. Most of those were relaxed by a learned potential and then loosely by DFT, which in a few left the potential's cell as it was.", "In our tests the cohesive energies of 22 transition metals missed by 0.4 eV per atom on average, and a compound carries its elements' errors in proportion.", "A label such as O1 counts that element's sites, in the structure's order.", "The formation energy is relative to fcc Sr (ferromagnetic in r²SCAN, unlike the real metal; the moments lower that metal by about 8 meV per Sr atom), hcp Zn, bcc W and O₂ molecules.", "In a wide-gap oxide of Ti, V, Nb, Ta, Mo or W, the gap in r²SCAN is typically 0 to 15% below the measured edge of absorption, by our tests."], "caution": "Some of these results are doubtful; see the notes after them.", "structure": {"cell": {"a": 5.575, "c": 8.031}, "sites": [["Sr", "4d", 0, 0.5, 0.25], ["Zn", "2a", 0, 0, 0], ["W", "2b", 0, 0, 0.5], ["O", "4e", 0, 0, 0.2609], ["O", "8h", 0.2187, 0.3024, 0]], "relaxed_in": "r²SCAN", "before_relaxation": {"source": "a calculated one from the Materials Project", "space_group": "I4/m", "cell": {"a": 5.662, "c": 8.162}, "sites": [["Sr", "4d", 0, 0.5, 0.25], ["Zn", "2a", 0, 0, 0], ["W", "2b", 0, 0, 0.5], ["O", "4e", 0, 0, 0.2606], ["O", "8h", 0.2152, 0.3053, 0]]}}, "values": {"formation_energy_eV_per_atom": -2.708, "energy_above_hull_meV_per_atom": 0, "cohesive_energy_eV_per_atom": 5.72, "band_gap_eV": 3.41, "gap_is_direct": false, "least_direct_gap_eV": 3.65, "density_g_per_cm3": 6.92, "volume_Å3_per_atom": 12.48, "magnetic_order": "none", "formation_energy_with_spin_orbit_eV_per_atom": -2.702, "band_gap_with_spin_orbit_eV": 3.33, "least_direct_gap_with_spin_orbit_eV": 3.48, "dimensions_of_bonding": 3, "is_polar": false, "nearest_neighbours_Å": {"W–O": 1.92, "Zn–O": 2.08, "Sr–O": 2.59}, "neighbours": {"Sr": "12 O (4 at 2.59, 4 at 2.79 and 4 at 3.05 Å) [distorted SrO₁₂ cuboctahedron]", "Zn": "6 O (4 at 2.08 and 2 at 2.09 Å) [ZnO₆ octahedron]", "W": "6 O at 1.92 Å [WO₆ octahedron]", "O1": "1 W at 1.92 Å, 1 Zn at 2.09 Å (W–O–Zn 180°) and 4 Sr at 2.79 Å", "O2": "1 W at 1.92 Å, 1 Zn at 2.08 Å (W–O–Zn 161°) and 4 Sr (2 at 2.59 and 2 at 3.05 Å)"}, "shortest_distances_of_other_pairs_Å": {"Sr–Zn": 3.44, "Sr–W": 3.44, "Sr–Sr": 3.94, "Zn–W": 3.94}, "lowest_mixture_of_other_formulas": [{"formula": "Sr2WO5", "space_group": "C2/m", "share_of_atoms": 0.8, "formation_energy_eV_per_atom": -2.97, "structure_is_from": "our own calculations"}, {"formula": "ZnO", "space_group": "P6_3mc", "share_of_atoms": 0.2, "formation_energy_eV_per_atom": -1.636, "structure_is_from": "the Materials Project"}], "energy_above_that_mixture_meV_per_atom": -4}, "measured": ["Measured on Sr2ZnWO6 (Fm-3m): volume 12.59 Å³/atom (diffraction)."], "notes_on_the_results": {"notes": ["Through its 12 O, Sr shares faces with 6 Sr, 4 Zn and 4 W, and corners with 12 Sr. Through its 6 O, Zn shares faces with 8 Sr, and corners with 6 W. Through its 6 O, W shares faces with 8 Sr, and corners with 6 Zn.", "Another structure of this formula, a measured one (COD 1563083) in space group P2_1/c, lies 1 meV per atom below the crystal, which counts as a tie, and has nearly the same volume.", "The relaxed crystal is itself among the listed phases, one from the Materials Project, and the Materials Project or the COD lists a sample in its space group.", "No moments survive from a start with parallel spins.", "The band gap is indirect, from the zone-boundary point k = (0.5, 0, 0.5) to the zone-boundary point k = (0.5, 0.5, 0). The least direct gap lies at the zone-boundary point k = (0.5, 0, 0.5). Here k is in the reciprocal axes of the conventional cell."]}, "run_times": {"relaxation_and_ground_state": ["The learned potential PET-MAD, first guess at the structure, which DFT may not use (10 atoms): 14 s on 4 vCPUs (Intel Xeon).", "r²SCAN single point, 3 runs (10 atoms): from 6 s (4×4×4 k-mesh) to 9 s (300 k-points) on 4 vCPUs (AMD EPYC), summing to 23 s.", "r²SCAN relaxation (10 atoms, 4×4×4 k-mesh, 5 steps): 8 s on 4 vCPUs (AMD EPYC).", "r²SCAN single point with band energies, 2 runs (10 atoms, 4×4×4 k-mesh): 9 s (bands at 82 k-points) and 10 s (bands at 67 k-points) on 4 vCPUs (AMD EPYC).", "r²SCAN+SOC single point with band energies (10 atoms, 4×4×4 k-mesh, bands at 9 k-points): 12 s on 4 vCPUs (AMD EPYC).", "Together these used 5.1 vCPU-minutes."]}}